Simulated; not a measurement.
{"formula": "CaYCuTe2S", "space_group": "Cmcm", "property": "barrier to an ion's migration", "of": {"ion": "Cu", "charge": 1, "mechanism": "interstitial", "path": "the easiest that leads in all three directions"}, "method": {"name": "r²SCAN in a supercell, on paths from nudged elastic bands in the learned potential PET-MAD", "program": "The DFT code, with UPET 0.3.1 and ASE 3.30 for the paths", "known_error": "For insulators' own interstitials we have compared only four barriers with measurements, and plain r²SCAN was 0.2 to 0.4 eV too low for F in three fluorites, and 0.06 for Ag in AgBr; the highest of those barriers is about 1.0 eV."}, "notes": ["The barrier is the least energy, above the lowest form of one isolated interstitial, at which the hops that were found join into one network in three directions. The energy to make the interstitial, its binding to other defects, and zero-point motion are left out.", "The supercell has 60 atoms and repeats every 10.4 Å, with the crystal's lattice held. The interstitial is made by adding Cu⁺, against a uniform background charge, so no polaron goes with it.", "The potential's own figures, the hops' lengths, the neighbours at the saddle and the size corrections come from structures that the learned potential PET-MAD relaxed and DFT didn't. The potential was trained on r²SCAN, and has no notion of charge.", "Each energy has its own size correction, for the strain between the defect and its periodic copies, which the potential finds in a cell of 240 atoms.", "The search follows a limited number of forms and hops, and can miss a lower path.", "Fixed settings of the search for hops, unless a run says otherwise: BFGS relaxes the defect's forms to 0.015 eV/Å or for 150 steps, whichever comes first. Each hop is first relaxed halfway along, in up to 5 of the roomiest ways past the atoms in between. Only hops that may bear on a barrier, and a few more, get a band, by one of those ways. Another way gets one only if its middle lies below that band's top, so a lower way can be missed. A band starts with 5 to 9 images between its ends, and has springs of 1 eV/Å² and the improved tangent. FIRE moves it to 0.3 eV/Å or for 25 steps, and then, with its top image climbing and looser limits for the others, to 0.04 eV/Å or for 80 steps. A band that passes a resting place is split there. A top image that hasn't settled is then moved on its own, by BFGS. A hop is given up if its ends relax to other places, if over 0.12 eV/Å is left on its top image, or if an atom jumps over 2.2 Å between images. In a larger cell BFGS relaxes each form and saddle to 0.01 eV/Å or for 110 steps, with a saddle kept from moving along its unstable mode, or along its band if none is found. It counts as lost there if its fastest atom's distance to one of its 4 nearest neighbours changes by over 0.3 Å. Any band still running 120 minutes into the search is stopped, and so is any relaxation at 180 minutes.", "Fixed settings of the denser bands in PET-MAD: up to 12 hops that still have no saddle, and may decide the easiest path or the barrier that was asked for, get such bands from two starts, and keep the lower. Those have 7 to 35 images between their ends, whatever number the run has set, and springs of 5 eV/Å². FIRE moves them whole for up to 250 steps, and only then do their top images climb, by BFGS. They are given up 220 minutes into the search, and in this potential the search's other two limits on time are 180 minutes longer than usual.", "Fixed settings of DFT's correction of a hop: it takes up to 10 quasi-Newton steps, which start from the potential's force constants and move no atom over 0.2 Å. They end once the next is predicted to change the energy by under 0.02 eV, or 0.06 after the last that is allowed, and that change is added. A saddle whose first forces reach 0.15 eV/Å (rms) is also tested by a step off it, if any step is left.", "The values leave out spin–orbit coupling.", "The remaining notes are on the crystal's structure and ground state.", "r²SCAN puts Cu's and Ag's filled d levels too high, so such a compound's gap is typically 0.6 to 1.1 eV too narrow, and can close.", "With spin–orbit coupling a gap in r²SCAN is usually too narrow, so it needn't be nearer the real one than the gap without."], "caution": "Some of these results are doubtful; see the notes after them.", "structure": {"cell": {"a": 4.145, "b": 13.995, "c": 10.439}, "sites": [["Ca", "4c", 0, 0.28, 0.25], ["Y", "4a", 0, 0, 0], ["Cu", "4c", 0, 0.518, 0.25], ["Te", "8f", 0, 0.3506, 0.5695], ["S", "4c", 0, 0.9287, 0.25]], "relaxed_in": "r²SCAN", "starting_structure": "a calculated one from the Open Quantum Materials Database"}, "values": {"barrier_in_all_three_directions_eV": 1.2, "hops_calculated_in_DFT": [{"between": "form A and form C", "atoms_move_by_Å": [2.92, 1.62], "saddle_above_the_lowest_form_eV": 0.98}, {"between": "form A and form A", "length_Å": 3.17, "saddle_above_the_lowest_form_eV": 1.07}, {"between": "form A and form C", "atoms_move_in_step": false, "atoms_move_by_Å": [4.07, 1.29], "saddle_above_the_lowest_form_eV": 1.2}, {"between": "form A and form C", "atoms_move_in_step": false, "atoms_move_by_Å": [4.13, 1.29], "saddle_above_the_lowest_form_eV": 1.2}, {"between": "form A and form C", "atoms_move_in_step": false, "atoms_move_by_Å": [4.77, 1.29], "saddle_above_the_lowest_form_eV": 1.2}, {"between": "form A and form B", "length_Å": 3.6, "saddle_above_the_lowest_form_eV": 1.2}], "energy_above_the_lowest_form_eV": {"form A": 0.0, "form B": 0.17}, "neighbours_of_the_ion_that_moves_farthest": {"at_the_limiting_saddle": "2 Te at 2.39 Å and 1 Ca at 2.75 Å", "nearest_other_atom_there": "Y at 2.75 Å", "nearest_Te_there_had_they_not_moved": "2.15 Å"}, "size_correction_in_the_barrier_eV": 0.0, "by_the_learned_potential_alone": {"barrier_in_all_three_directions_eV": 1.18, "energies_along_the_limiting_hop_without_size_correction_eV": [0.0, 0.44, 1.14, 0.77, 0.26, 0.32, 0.8, 1.18, 0.51, 0.3, 0.5], "limiting_hop_bows_by_Å": 2.0}}, "ground_state": {"method": "r²SCAN", "program": "dft", "energy_above_hull_meV_per_atom": 67, "magnetic_order": "none"}, "notes_on_the_results": {"notes": ["As the potential relaxes it, without DFT, the interstitial can rest in several forms. Form A is at (0.00, 0.18, 0.57), with 1 S at 2.36 Å and 3 Te at 2.50 to 2.59 Å. Form B, which is 0.15 eV higher, is at (0.42, 0.59, 0.25), with 1 S at 2.32 Å, 4 Te at 2.70 to 3.15 Å, 1 Ca at 2.98 Å, 2 Y at 3.00 Å and 2 Cu at 2.54 to 2.65 Å. Form C, which is 0.49 eV higher, is a pair of Cu atoms 2.47 Å apart, in place of one on a site of Cu.", "For the lowest interstitial, the limiting saddle, the other form and the other saddles, DFT's energy is that of a structure which the potential relaxed and DFT didn't, since DFT's forces on it were already small. As the potential relaxes it, form B has equivalent places 0.6 Å apart, which the search counts as one. No saddle was sought for the step between them, so if the path needs that step, the barrier may be higher.", "In the potential, and before any correction for the cell's size, the limiting hop has a resting place on the way, 0.92 eV below the saddle.", "On the potential's interstitial and saddle, r²SCAN found forces of 0.04 eV/Å (rms), for which the change from relaxing, under 0.02 eV, was only estimated.", "Of 40 candidate hops, the potential has a finished band for 28. The search dropped 10 of the 40 beforehand, for lying over about 5 eV halfway or for sliding to another resting place. With no correction for the cell's size, it has the limiting hop's top at 1.18 eV. The lowest hops that this calculation left to the potential are one from form B to form B, in which 2 atoms move together, by 2.58 and 1.99 Å, with its top at 0.19 eV; one from form B to form C, of 1.29 Å, at 0.51 eV; one from form C to form C, of 2.77 Å along a, at 0.81 eV. Those with no finished band include one from form C to form C, in which 3 atoms move, by 3.55, 1.62 and 1.62 Å, whose roughly relaxed middle lies at 2.21 eV.", "The easiest path, which crosses the crystal along a, takes 0.18 eV, by a calculation that rests partly on structures which only the potential relaxed.", "In the supercell the potential has 0.19 eV for the saddle that limits its own easiest path, and on the same structures, with no atom moved, a second potential, PET-OMat, has 0.07 eV."]}, "run_times": {"this_property": ["The learned potential PET-MAD, relaxations and nudged elastic bands for an interstitial's hops, then single points of the smaller cell in PET-OMat (61 atoms, at least 28 paths, minima and saddles relaxed again with 241 atoms): 23 min on 16 vCPUs (Intel Xeon).", "The learned potential PET-MAD, finite-difference Hessian to precondition DFT's steps, 8 runs (61 atoms): 34 to 55 s each on 4 vCPUs, summing to 5.5 min.", "r²SCAN single point, 5 runs (61 atoms, 4 k-points, charged cell): 28 to 49 s each on 4 vCPUs, summing to 3.2 min.", "r²SCAN single point, 3 runs (61 atoms, 4 k-points, charged cell): 17 to 19 s each on 16 vCPUs (Intel Xeon), summing to 53 s.", "Together these used 6.8 vCPU-hours."]}}